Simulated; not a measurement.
{"material": "amorphous SiO₂/largely crystalline HfO₂ with an oxide layer of 75% Li and 25% Mo", "family": "dipole layers between amorphous silica and largely crystalline hafnia", "design": {"dopant": "Mo", "codopant": "Li", "share": 75}, "added_cations_1e14_per_cm2": {"Li": 5.44, "Mo": 1.81}, "method": "Learned potentials made this structure. NEP89 quenched the two films, and PET-MAD relaxed them, and then, with every mass set to 25 u, melted the middle of the stack at 5000 K, held it at 3200 K for 4.5 ps, cooled it to 1400 K in 9 ps and then to 100 K, and relaxed it. r²SCAN at 500 eV (PAW, Γ point, dipole correction) then relaxed it for up to 12 steps, towards 0.12 eV/Å. Atoms tagged 0 stayed where the potentials put them, and those tagged 2 moved as one body. The undoped stacks' and crystalline oxides' values were calculated beforehand in the DFT code, with the same PAW files. A threshold shift is the vacuum step of a blank, which is the same stack with a layer of HfO₂, less this stack's.", "check_against_measurements": "This method missed its check: for six elements, differences between mean shifts were 0.32 V off, where 0.25 was allowed and predicting no change gives 0.44. That supports a large change's direction, and not its size. The other quantities are unchecked. No measured shift was compared for Li. No measured shift was compared for Mo.", "limits": "There is no silicon channel, gate metal or fixed charge, and the layer was put at the interface by hand. The potentials have no explicit long-range electrostatics. PET-MAD's energies favour large dipoles more than r²SCAN's do, so it probably exaggerates differences between layers. The slab's free faces can set its gap. The melt's height is fixed by an assumed volume for each oxide, which the added thickness mostly repeats.", "note": "This is one small glass. Its step scatters from glass to glass by 0.6 to 1.2 V, depending on the layer, so only the mean of many is a prediction. A state's shares are as the DFT code divides it among the atoms, and another division would give other shares.", "zero_of_the_shifts": "The blank only adds HfO₂ to HfO₂, which should shift nothing, yet its vacuum step lies 0.26 ± 0.05 V from that of the stack with no layer, for an unknown cause. So the zero of these shifts is unsure by about that much, and those from the blank were mostly more negative than the measured ones.", "threshold_shift_of_all_cells_V": {"mean": -0.818, "standard_error": 0.082, "cells": 128, "mean_from_the_stack_with_no_layer": -0.553}, "r2SCAN": {"vacuum_step_hafnia_less_silica_eV": 0.514, "slab_gap_eV": 2.754, "highest_filled_state_shares": {"Si": 0.0, "O": 0.95, "Hf": 0.05, "Li": 0.0, "Mo": 0.0}, "lowest_empty_state_shares": {"Si": 0.45, "O": 0.54, "Hf": 0.0, "Li": 0.0, "Mo": 0.0}, "threshold_shift_V": -1.987, "largest_force_left_eV_per_angstrom": 0.095, "dopants": {"Li": {"effective_coordination_number": 3.41, "oxygen_bond_angstrom": 1.969, "share_of_its_oxygens_on_Si": 0.25, "share_of_its_oxygens_on_Hf": 0.75}, "Mo": {"effective_coordination_number": 3.97, "oxygen_bond_angstrom": 1.763, "share_of_its_oxygens_on_Si": 0.0, "share_of_its_oxygens_on_Hf": 0.75}}, "Si_O_Si_bridges": 45, "oxygens_on_one_Si": 5, "O_O_bonds": 0}, "structure_from_the_learned_potentials": {"cell_angstrom": [10.5, 10.5, 28.0], "elements": "Si Si O O O O O Si O O Si O O O Si O O O Si O O Si Si O O O O Si O O O O Si O Si O Si O Si O O O O O Si O Si Si Si O O Si Si O O O O O O Si O O O O O Si O Si Si O Si O O O O Hf O Hf Hf Hf O O O O O O Hf Hf Hf O O O Hf Hf Hf O O O O O Hf O O O O Hf Hf O O Hf O Hf O O O Hf Hf O O O Hf Hf O O Hf O Hf Hf O Hf O Hf O O O O O O O O O O O O O O O Li Li O Li Li O O O O O Li Mo Li Mo", "tags": "00011101010000001100100100011011000111101101111110000000010110110001011022212212211211211212211211212222111122221212121212111122212211111111222211111111111111111", "positions_angstrom": [[7.484, 8.54, 6.002], [7.099, 0.85, 5.99], [1.597, 6.34, 5.659], [5.354, 0.519, 11.897], [7.115, 9.954, 14.55], [8.233, 0.212, 11.433], [4.735, 9.194, 8.668], [3.095, 8.564, 11.606], [6.748, 2.186, 5.124], [0.288, 0.634, 10.762], [2.865, 2.581, 6.127], [6.34, 3.605, 7.234], [8.898, 7.745, 6.048], [1.711, 3.65, 5.69], [1.023, 4.974, 6.301], [5.766, 0.5, 6.89], [2.682, 4.912, 12.096], [5.246, 4.297, 11.872], [5.43, 6.338, 5.765], [4.28, 2.982, 5.486], [6.767, 2.519, 10.729], [6.027, 9.98, 8.14], [9.657, 0.68, 7.82], [0.064, 5.506, 12.154], [5.428, 6.012, 7.38], [2.886, 7.628, 7.616], [1.308, 4.886, 7.903], [3.834, 3.872, 12.634], [1.582, 6.195, 10.109], [9.919, 5.189, 6.109], [6.595, 0.251, 9.426], [7.982, 4.67, 11.605], [6.574, 5.019, 8.017], [10.076, 2.051, 8.615], [5.82, 3.424, 5.693], [1.848, 2.482, 10.005], [5.93, 1.173, 10.551], [3.465, 2.291, 12.35], [1.565, 6.046, 11.733], [6.456, 7.503, 5.335], [4.467, 1.638, 9.78], [9.765, 5.088, 9.683], [7.07, 8.876, 7.55], [1.871, 7.569, 12.256], [6.582, 4.102, 10.992], [6.353, 4.847, 9.579], [9.556, 4.622, 11.219], [3.925, 0.738, 12.708], [9.519, 10.099, 10.606], [3.097, 2.569, 7.726], [2.08, 8.963, 5.53], [1.762, 10.338, 6.36], [2.645, 7.499, 6.011], [8.332, 1.097, 7.01], [2.472, 10.2, 7.804], [7.482, 9.965, 5.19], [10.321, 6.966, 8.06], [2.626, 8.781, 10.035], [4.007, 6.961, 5.322], [0.526, 5.824, 8.974], [2.841, 10.111, 12.21], [2.395, 1.121, 5.606], [9.373, 10.045, 8.963], [4.448, 7.908, 12.003], [0.201, 0.15, 6.69], [9.241, 6.435, 6.938], [7.943, 5.784, 7.63], [0.24, 2.094, 10.127], [3.154, 8.936, 8.538], [9.838, 8.837, 11.535], [3.117, 2.094, 9.196], [5.884, 4.93, 5.037], [5.608, 4.136, 20.946], [5.61, 7.637, 20.939], [8.135, 0.643, 21.14], [8.397, 9.502, 13.05], [8.132, 7.641, 21.137], [4.351, 0.636, 22.523], [0.706, 0.62, 18.609], [9.601, 4.139, 22.535], [2.881, 7.633, 21.13], [7.789, 4.822, 14.33], [9.618, 5.401, 18.2], [0.36, 0.649, 20.942], [7.048, 9.9, 19.355], [1.73, 0.922, 16.929], [4.352, 4.134, 22.529], [5.503, 4.172, 18.744], [0.311, 7.454, 18.803], [5.641, 2.388, 22.903], [1.594, 3.863, 17.205], [0.357, 4.137, 20.952], [9.601, 7.64, 22.524], [5.687, 4.207, 15.385], [0.445, 4.072, 18.763], [3.202, 2.382, 22.958], [6.343, 7.702, 17.637], [6.889, 2.381, 19.28], [0.393, 9.391, 22.886], [4.182, 0.549, 14.272], [1.769, 9.387, 21.419], [0.359, 7.635, 20.942], [2.885, 0.64, 21.133], [3.202, 9.384, 22.944], [2.745, 6.488, 14.708], [8.215, 0.997, 18.698], [2.979, 2.492, 17.515], [6.85, 5.736, 19.4], [8.451, 5.894, 22.957], [9.604, 0.64, 22.527], [5.612, 0.647, 20.944], [1.765, 2.387, 21.432], [2.026, 9.176, 15.089], [5.64, 9.388, 22.891], [9.597, 10.473, 17.55], [7.017, 5.889, 21.428], [5.876, 0.746, 15.43], [8.132, 4.14, 21.149], [7.879, 7.497, 12.983], [3.202, 5.889, 22.955], [4.852, 7.552, 18.847], [7.02, 9.391, 21.427], [9.779, 2.262, 18.818], [1.42, 5.844, 19.361], [5.273, 0.554, 18.797], [6.777, 4.711, 17.057], [4.35, 7.634, 22.518], [1.765, 5.884, 21.431], [8.454, 9.39, 22.955], [7.881, 6.301, 17.809], [0.391, 5.891, 22.903], [7.017, 2.39, 21.434], [4.388, 0.847, 16.899], [4.252, 5.662, 18.892], [4.339, 2.394, 19.044], [8.956, 7.895, 18.488], [6.939, 0.605, 17.184], [4.089, 4.127, 14.17], [8.319, 7.137, 15.815], [4.486, 3.706, 16.868], [8.453, 2.389, 22.963], [5.641, 5.888, 22.895], [0.393, 2.386, 22.906], [2.881, 4.136, 21.146], [5.711, 6.368, 14.733], [1.771, 2.306, 19.27], [6.407, 2.48, 14.847], [7.602, 8.989, 17.875], [3.076, 0.064, 15.806], [0.805, 7.268, 16.808], [0.603, 10.404, 15.587], [0.765, 9.131, 13.038], [10.066, 3.08, 11.189], [9.854, 9.888, 14.235], [4.252, 9.456, 19.12], [3.608, 7.798, 17.098], [1.26, 9.264, 19.197], [8.699, 10.067, 15.8], [7.462, 6.515, 14.412], [4.248, 6.752, 13.44], [2.315, 7.629, 15.918]]}, "structure_after_r2SCAN": {"cell_angstrom": [10.5, 10.5, 28.0], "elements": "Si Si O O O O O Si O O Si O O O Si O O O Si O O Si Si O O O O Si O O O O Si O Si O Si O Si O O O O O Si O Si Si Si O O Si Si O O O O O O Si O O O O O Si O Si Si O Si O O O O Hf O Hf Hf Hf O O O O O O Hf Hf Hf O O O Hf Hf Hf O O O O O Hf O O O O Hf Hf O O Hf O Hf O O O Hf Hf O O O Hf Hf O O Hf O Hf Hf O Hf O Hf O O O O O O O O O O O O O O O Li Li O Li Li O O O O O Li Mo Li Mo", "tags": "00011101010000001100100100011011000111101101111110000000010110110001011022212212211211211212211211212222111122221212121212111122212211111111222211111111111111111", "positions_angstrom": [[7.484, 8.54, 6.002], [7.099, 0.85, 5.99], [1.597, 6.34, 5.659], [5.36, 0.557, 11.895], [7.079, 9.965, 14.555], [8.232, 0.222, 11.446], [4.735, 9.194, 8.668], [3.094, 8.584, 11.624], [6.748, 2.186, 5.124], [0.296, 0.641, 10.757], [2.865, 2.581, 6.127], [6.34, 3.605, 7.234], [8.898, 7.745, 6.048], [1.711, 3.65, 5.69], [1.023, 4.974, 6.301], [5.766, 0.5, 6.89], [2.684, 4.917, 12.083], [5.24, 4.284, 11.824], [5.43, 6.338, 5.765], [4.28, 2.982, 5.486], [6.819, 2.534, 10.707], [6.027, 9.98, 8.14], [9.657, 0.68, 7.82], [0.075, 5.516, 12.151], [5.428, 6.012, 7.38], [2.886, 7.628, 7.616], [1.308, 4.886, 7.903], [3.848, 3.9, 12.642], [1.589, 6.2, 10.109], [9.919, 5.189, 6.109], [6.59, 0.267, 9.414], [7.99, 4.691, 11.599], [6.574, 5.019, 8.017], [10.076, 2.051, 8.615], [5.82, 3.424, 5.693], [1.845, 2.517, 9.998], [5.964, 1.195, 10.558], [3.467, 2.317, 12.373], [1.577, 6.06, 11.74], [6.456, 7.503, 5.335], [4.508, 1.721, 9.778], [9.772, 5.09, 9.683], [7.07, 8.876, 7.55], [1.861, 7.589, 12.25], [6.598, 4.109, 10.989], [6.365, 4.852, 9.573], [9.564, 4.632, 11.226], [3.937, 0.766, 12.728], [9.52, 10.103, 10.632], [3.097, 2.569, 7.726], [2.08, 8.963, 5.53], [1.762, 10.338, 6.36], [2.645, 7.499, 6.011], [8.332, 1.097, 7.01], [2.472, 10.2, 7.804], [7.482, 9.965, 5.19], [10.321, 6.966, 8.06], [2.643, 8.781, 10.038], [4.007, 6.961, 5.322], [0.529, 5.827, 8.982], [2.866, 10.14, 12.197], [2.395, 1.121, 5.606], [9.377, 10.053, 8.972], [4.435, 7.915, 12.041], [0.201, 0.15, 6.69], [9.241, 6.435, 6.938], [7.943, 5.784, 7.63], [0.242, 2.1, 10.13], [3.154, 8.936, 8.538], [9.846, 8.841, 11.553], [3.147, 2.175, 9.224], [5.884, 4.93, 5.037], [5.639, 4.058, 21.022], [5.642, 7.559, 21.015], [8.167, 0.565, 21.216], [8.376, 9.502, 13.095], [8.164, 7.563, 21.213], [4.383, 0.558, 22.599], [0.728, 0.549, 18.692], [9.633, 4.061, 22.611], [2.913, 7.555, 21.206], [7.729, 4.816, 14.334], [9.65, 5.291, 18.213], [0.392, 0.571, 21.018], [7.072, 9.846, 19.408], [1.75, 0.854, 17.015], [4.384, 4.056, 22.605], [5.54, 4.103, 18.818], [0.348, 7.39, 18.892], [5.673, 2.31, 22.979], [1.634, 3.798, 17.277], [0.388, 4.059, 21.028], [9.633, 7.562, 22.6], [5.684, 4.203, 15.464], [0.482, 4.007, 18.836], [3.233, 2.304, 23.034], [6.379, 7.632, 17.722], [6.919, 2.316, 19.342], [0.424, 9.313, 22.962], [4.185, 0.569, 14.289], [1.801, 9.309, 21.495], [0.391, 7.557, 21.017], [2.917, 0.562, 21.209], [3.234, 9.306, 23.02], [2.702, 6.472, 14.722], [8.24, 0.944, 18.751], [2.996, 2.422, 17.599], [6.911, 5.641, 19.467], [8.483, 5.817, 23.033], [9.636, 0.563, 22.603], [5.644, 0.569, 21.02], [1.797, 2.309, 21.508], [2.034, 9.15, 15.145], [5.672, 9.31, 22.967], [9.631, 10.4, 17.609], [7.049, 5.811, 21.504], [5.866, 0.744, 15.497], [8.164, 4.062, 21.225], [7.865, 7.506, 13.048], [3.234, 5.812, 23.031], [4.891, 7.485, 18.926], [7.052, 9.313, 21.503], [9.815, 2.188, 18.885], [1.444, 5.771, 19.43], [5.302, 0.481, 18.876], [6.792, 4.656, 17.111], [4.382, 7.556, 22.594], [1.796, 5.806, 21.507], [8.486, 9.312, 23.031], [7.925, 6.217, 17.876], [0.423, 5.813, 22.979], [7.049, 2.313, 21.51], [4.408, 0.771, 16.959], [4.295, 5.594, 18.965], [4.378, 2.326, 19.109], [8.988, 7.799, 18.591], [6.994, 0.576, 17.206], [4.146, 4.196, 14.155], [8.35, 7.079, 15.88], [4.497, 3.644, 16.916], [8.485, 2.311, 23.038], [5.672, 5.81, 22.971], [0.425, 2.308, 22.982], [2.913, 4.058, 21.222], [5.702, 6.413, 14.846], [1.806, 2.232, 19.345], [6.389, 2.475, 14.906], [7.659, 8.901, 17.977], [3.07, 0.051, 15.849], [0.834, 7.249, 16.882], [0.557, 10.295, 15.752], [0.738, 9.064, 13.159], [10.062, 3.087, 11.185], [9.824, 9.826, 14.296], [4.276, 9.386, 19.185], [3.654, 7.714, 17.13], [1.288, 9.192, 19.269], [8.632, 10.104, 15.87], [7.446, 6.517, 14.484], [4.262, 6.803, 13.541], [2.332, 7.595, 15.975]]}, "run_times": ["melt and quench of 2 cells with the learned potential PET-MAD, 64 runs (161 atoms): 2,026 to 5,312 s each on 4 vCPUs (AMD EPYC, Intel Xeon).", "r²SCAN relaxation, 128 runs (161 atoms): 101 to 1,311 s each on 16 vCPUs (AMD EPYC, Intel Xeon).", "HSE06 single point, 4 runs (161 atoms): 416 to 1,036 s each on 16 vCPUs (AMD EPYC, Intel Xeon)."]}